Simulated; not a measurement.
{"formula": "Rb2K2HgBi2", "space_group": "R-3m", "property": "orbital make-up of the electronic states", "method": {"name": "r²SCAN+rVV10, with Löwdin's projections of the states", "program": "our DFT code", "known_error": "In our tests on 61 crystals, our DFT code and VASP agreed within 0.05 eV on a centre and 1 point on a share nine times in ten, but another choice of orbitals often changes a share by 10 to 60% of itself, and typically moves a centre by 0.1 eV, or by 0.3 for an early metal's d and 0.7 for a metal's p."}, "notes": ["Our DFT code projects the states on free atoms' orbitals, made orthogonal by Löwdin's method, and our own script averages over energy, so counts and shares are approximate.", "A shell's centre is the mean energy of the middle 80% of its filled states, over all its element's atoms, and its marks are the means around their 10% and 90% points. Its count includes its share of the bonds, so a formally empty shell has one too.", "Energies are from the valence-band top, and states are counted down to −17 eV. A shell may have gaps between its marks, so its centre is a mean and needn't be a level. Weight in a distant band can pull a mark far out, and the centre too.", "The shares of the highest filled and the lowest empty state are means over any states that are degenerate with them. Those within 0.3 eV can differ, since a flatter band nearby can outweigh that state.", "These states are calculated without spin–orbit coupling, which would split Bi 6p, Hg 5d and Rb 4p, and could mix or swap the make-up of the band edges.", "The remaining notes are on the crystal's structure and ground state.", "The ground state's two gaps alone don't show whether spin–orbit coupling has inverted the bands.", "Without spin–orbit coupling, the gap in r²SCAN+rVV10 of a compound of Pb, Bi or Po can be far wider than the real one, as it is in PbTe and Bi₂Te₃.", "With spin–orbit coupling a gap in r²SCAN+rVV10 is usually too narrow, unless the bands are inverted, so it needn't be nearer the real one than the gap without."], "caution": "Some of these results are doubtful; see the notes after them.", "structure": {"cell": {"a": 6.185, "c": 30.037}, "sites": [["Rb", "6c", 0, 0, 0.3806], ["K", "6c", 0, 0, 0.2085], ["Hg", "3a", 0, 0, 0], ["Bi", "6c", 0, 0, 0.0914]], "relaxed_in": "r²SCAN+rVV10", "starting_structure": "a calculated one from the Open Quantum Materials Database"}, "values": {"filled_shells": {"Rb 4p": {"electrons_per_atom": 6.0, "centre_eV": -12.13, "lower_mark_eV": -12.2, "upper_mark_eV": -12.1}, "K 3p": {"electrons_per_atom": 6.0, "centre_eV": -14.73, "lower_mark_eV": -14.8, "upper_mark_eV": -14.7}, "Hg 5d": {"electrons_per_atom": 9.9, "centre_eV": -7.09, "lower_mark_eV": -7.3, "upper_mark_eV": -7.0}, "Bi 6s": {"electrons_per_atom": 1.8, "centre_eV": -9.78, "lower_mark_eV": -10.2, "upper_mark_eV": -7.6}, "Bi 6p": {"electrons_per_atom": 4.5, "centre_eV": -0.72, "lower_mark_eV": -2.6, "upper_mark_eV": -0.1}}, "shares_within_0.3_eV_of_the_valence_band_top_percent": {"Bi 6p": 92, "Hg 5d": 1, "the rest": 7}, "shares_within_0.3_eV_of_the_conduction_band_bottom_percent": {"Bi 6p": 21, "Bi 6s": 16, "Hg 5d": 2, "the rest": 61}, "shares_of_the_highest_filled_state_percent": {"Bi 6p": 95, "Hg 5d": 1, "the rest": 4}, "shares_of_the_lowest_empty_state_percent": {"Bi 6s": 18, "Bi 6p": 15, "Hg 5d": 2, "the rest": 66}}, "ground_state": {"method": "r²SCAN+rVV10", "program": "our DFT code", "energy_above_hull_meV_per_atom": 5, "magnetic_order": "none"}, "notes_on_the_results": {"notes": ["The highest energy at which Rb 4p holds most of the states is −12.02 eV, and the next band begins 1.75 eV above that. The highest energy at which K 3p holds most of the states is −14.67 eV, and the next band begins 2.45 eV above that.", "The rest of the states lies in shells that aren't named, such as most elements' outer s, or in no orbital, as between the atoms. At the conduction-band bottom it is so large that the named shells are a poor description. Most metals' empty p shells aren't projected on, so their neighbours' counts and shares take in part of that weight."]}, "run_times": {"this_property": ["Our DFT code, r²SCAN+rVV10 single point with density of states (7 atoms, 6×6×6 k-mesh, 11×11×11 k-mesh for the density of states): 23 s on 16 vCPUs (AMD EPYC)."]}}